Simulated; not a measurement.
{"material": "amorphous SiO₂ on InGaSb₂", "family": "amorphous insulators on silicon, germanium and other cubic channels", "design": {"channel": "InGaSb2", "host": "Si", "guest": null, "share": 0.2, "nitrogen": 0}, "what": "one periodic stack of amorphous SiO₂ and InGaSb₂(001), with two interfaces", "formula": "Ga24In24O138Sb40Si63", "method": "A stack is periodic, with two abrupt interfaces on InGaSb₂(001), and has no native oxide, interlayer, hydrogen or fixed charge. Both of the channel's faces end in Ga and In. The insulator has just enough extra anions to take the electrons of the faces' cut bonds. The channel is an unstrained, ordered cell of eight atoms, and not a random alloy. The insulator was melted and quenched between the faces by the learned potential PET-MAD, with every mass set to 25 u, under restraints that keep the channel whole, its back bonds free of anions, the anions apart and the film unpolarised. Then r²SCAN relaxed it for up to about eight steps at one k-point, with the channel's inner planes held, and lined up the two sides by the potentials at their atoms. The insulator's edges are medians over 6 cells of the glass alone, which PET-MAD quenched and r²SCAN relaxed. They are from PBE0 with 1/ε∞ of exact exchange, in one snapshot of PET-MAD's zero-point and 300 K vibrations. The channel's edges are HSE06's at r²SCAN's lattice, with the valence edge raised as spin–orbit coupling raises r²SCAN's. The code is our DFT code, but for the channel's lattice and spin–orbit shift and the glass's ε∞, which are VASP's.", "check_against_measurements": {"summary": "This method failed its check, against internal photoemission from one group on 12 channels and photoemission from seven groups on silicon. Between channels, a change in the insulator's conduction edge over the channel's valence edge was 0.68 eV off (root mean square), where 0.5 was allowed and predicting no change gives 0.70. A change of insulator was 0.69 eV off for electrons, against 0.64, and 0.87 for holes, against 0.92. Without silica, both were about twice as far off as predicting no change. Against internal photoemission, the conduction edges of insulators other than silica lay 0.5 eV too low on silicon, on average, and 0.5 eV too high on germanium. Barriers for holes were 0.7 eV too high on average, and Al₂O₃'s and HfO₂'s on silicon 0.9 to 2.3 eV too high. Nine of the alloy channels weren't compared, SiGe among them. The channel's gap, which the barrier for electrons subtracts, is unchecked, as are the density, the permittivity and the bonds.", "properties": {}}, "caveats": ["The potential feels no long-range field, and it sets where the ions near the interface end up, and so the interface's dipole. Melting eight pairs again in r²SCAN moved their mean barriers by up to 0.7 eV, and the standard errors leave that out.", "A stack has a gap if r²SCAN gives it over 0.3 eV at its one k-point. The others are averaged in, and the mean is unsound if they are the majority.", "By our own rule, a cell is partly crystallised if its cations' strongest Bragg peak is over half a perfect crystal's. Glassy ones have 0.15 to 0.4 of it, and some lie between.", "The hybrid's gaps of these glasses can miss those of real films by about 2 eV either way. Silica's is 9.9 eV against a measured 8.9 (Afanas'ev and Stesmans, 2000)."], "caution": "Some of these results are doubtful; see the notes after them.", "this_stack": {"electron_barrier_ev": 3.76, "hole_barrier_ev": 5.949, "r2scan_gap_at_one_k_point_ev": 0.776}, "mean_of_all_stacks": {"electron_barrier_ev": 4.478, "hole_barrier_ev": 5.232, "percent_with_a_gap": 80.0}, "partly_crystallised": false, "strongest_bragg_peak_of_the_cations": 0.166, "mean_atom_of_the_channel_faces": {"bonds_to_insulator_anions": 2.062, "bonds_to_insulator_cations": 0.062, "bonds_along_the_face": 0.0, "share_with_under_four_bonds": 0.188}, "largest_force_left_ev_angstrom": 0.081, "quench_ps": 13.8, "structure_from_learned_potential": {"lattice_angstrom": [[12.697, 0.0, 0.0], [0.0, 12.697, 0.0], [0.0, 0.0, 35.515]], "sites_fractional": [["Ga", 0.9704, 0.9382, 0.458], ["In", 0.2478, 0.2406, 0.4523], ["Ga", 0.0577, 0.5249, 0.4409], ["In", 0.2527, 0.7103, 0.446], ["Ga", 0.5281, 0.0113, 0.4518], ["In", 0.7207, 0.217, 0.4266], ["Ga", 0.5038, 0.6181, 0.4714], ["In", 0.7318, 0.7248, 0.4416], ["Sb", 0.1307, 0.364, 0.3997], ["Sb", 0.3869, 0.1163, 0.4069], ["Sb", 0.1123, 0.8596, 0.4073], ["Sb", 0.4104, 0.6201, 0.4018], ["Sb", 0.5981, 0.3846, 0.4038], ["Sb", 0.9012, 0.1078, 0.4068], ["Sb", 0.624, 0.8811, 0.4008], ["Sb", 0.8918, 0.6135, 0.4016], ["Ga", 0.0007, 0.249, 0.3584], ["In", 0.2451, 0.9956, 0.3617], ["Ga", 0.9979, 0.7469, 0.3585], ["In", 0.2583, 0.5005, 0.3583], ["Ga", 0.4998, 0.2479, 0.3595], ["In", 0.7584, 0.0058, 0.3572], ["Ga", 0.5033, 0.7565, 0.357], ["In", 0.7455, 0.4916, 0.3588], ["Sb", 0.1164, 0.125, 0.3128], ["Sb", 0.3836, 0.375, 0.3128], ["Sb", 0.1164, 0.625, 0.3128], ["Sb", 0.3836, 0.875, 0.3128], ["Sb", 0.6164, 0.125, 0.3128], ["Sb", 0.8836, 0.375, 0.3128], ["Sb", 0.6164, 0.625, 0.3128], ["Sb", 0.8836, 0.875, 0.3128], ["Ga", 0.0, 0.0, 0.2681], ["In", 0.25, 0.25, 0.2681], ["Ga", 0.0, 0.5, 0.2681], ["In", 0.25, 0.75, 0.2681], ["Ga", 0.5, 0.0, 0.2681], ["In", 0.75, 0.25, 0.2681], ["Ga", 0.5, 0.5, 0.2681], ["In", 0.75, 0.75, 0.2681], ["Sb", 0.1164, 0.375, 0.2234], ["Sb", 0.3836, 0.125, 0.2234], ["Sb", 0.1164, 0.875, 0.2234], ["Sb", 0.3836, 0.625, 0.2234], ["Sb", 0.6164, 0.375, 0.2234], ["Sb", 0.8836, 0.125, 0.2234], ["Sb", 0.6164, 0.875, 0.2234], ["Sb", 0.8836, 0.625, 0.2234], ["Ga", 0.0, 0.25, 0.1788], ["In", 0.25, 0.0, 0.1788], ["Ga", 0.0, 0.75, 0.1788], ["In", 0.25, 0.5, 0.1788], ["Ga", 0.5, 0.25, 0.1788], ["In", 0.75, 0.0, 0.1788], ["Ga", 0.5, 0.75, 0.1788], ["In", 0.75, 0.5, 0.1788], ["Sb", 0.1164, 0.125, 0.1341], ["Sb", 0.3836, 0.375, 0.1341], ["Sb", 0.1164, 0.625, 0.1341], ["Sb", 0.3836, 0.875, 0.1341], ["Sb", 0.6164, 0.125, 0.1341], ["Sb", 0.8836, 0.375, 0.1341], ["Sb", 0.6164, 0.625, 0.1341], ["Sb", 0.8836, 0.875, 0.1341], ["Ga", 0.0005, 0.9988, 0.0896], ["In", 0.2643, 0.2382, 0.0907], ["Ga", 0.9953, 0.4982, 0.0924], ["In", 0.2633, 0.737, 0.0889], ["Ga", 0.4998, 0.9999, 0.0884], ["In", 0.751, 0.252, 0.0913], ["Ga", 0.4884, 0.5051, 0.0908], ["In", 0.7397, 0.7623, 0.0902], ["Sb", 0.1147, 0.3611, 0.0533], ["Sb", 0.3823, 0.1135, 0.0395], ["Sb", 0.12, 0.8629, 0.0481], ["Sb", 0.4084, 0.6338, 0.0395], ["Sb", 0.6176, 0.3852, 0.0506], ["Sb", 0.8957, 0.1403, 0.0487], ["Sb", 0.6171, 0.8858, 0.0404], ["Sb", 0.8707, 0.6224, 0.0522], ["Ga", 0.0575, 0.2145, 0.0038], ["In", 0.2229, 0.9892, 0.9951], ["Ga", 0.0087, 0.7183, 0.0106], ["In", 0.2282, 0.5223, 0.0229], ["Ga", 0.5528, 0.221, 0.0143], ["In", 0.7689, 0.012, 0.006], ["Ga", 0.5448, 0.7703, 0.9807], ["In", 0.7036, 0.5512, 0.0079], ["Si", 0.5419, 0.2807, 0.8956], ["Si", 0.043, 0.5185, 0.9611], ["O", 0.1536, 0.9347, 0.8727], ["Si", 0.7447, 0.0522, 0.6766], ["Si", 0.75, 0.2777, 0.6796], ["Si", 0.3557, 0.8556, 0.937], ["Si", 0.6122, 0.4754, 0.6556], ["O", 0.6268, 0.3789, 0.7604], ["O", 0.0339, 0.8174, 0.7553], ["O", 0.3042, 0.4422, 0.6853], ["O", 0.6821, 0.7054, 0.8037], ["O", 0.6879, 0.5506, 0.544], ["O", 0.2269, 0.3378, 0.9019], ["O", 0.5077, 0.9407, 0.4958], ["O", 0.717, 0.6834, 0.7314], ["O", 0.8805, 0.8486, 0.5549], ["O", 0.2656, 0.5362, 0.7669], ["O", 0.3778, 0.45, 0.8651], ["O", 0.088, 0.9387, 0.9427], ["Si", 0.0774, 0.8278, 0.7974], ["O", 0.2124, 0.9853, 0.5421], ["O", 0.2005, 0.0881, 0.7215], ["O", 0.2001, 0.8061, 0.8049], ["O", 0.0738, 0.2981, 0.5819], ["Si", 0.9812, 0.1857, 0.8883], ["O", 0.7289, 0.4843, 0.9576], ["O", 0.1478, 0.2349, 0.9638], ["O", 0.2538, 0.2236, 0.6066], ["Si", 0.655, 0.0764, 0.8826], ["O", 0.6149, 0.9576, 0.8863], ["O", 0.9483, 0.9917, 0.744], ["Si", 0.5037, 0.4174, 0.7594], ["Si", 0.6341, 0.655, 0.8423], ["O", 0.6845, 0.9615, 0.6524], ["O", 0.1569, 0.6051, 0.5794], ["O", 0.4721, 0.5413, 0.7513], ["Si", 0.5735, 0.9124, 0.6689], ["O", 0.133, 0.4322, 0.9544], ["O", 0.2452, 0.4275, 0.5926], ["O", 0.8784, 0.1997, 0.5722], ["O", 0.2408, 0.8065, 0.9229], ["O", 0.4451, 0.3478, 0.7277], ["O", 0.9557, 0.6406, 0.6783], ["O", 0.4298, 0.1044, 0.8107], ["Si", 0.8177, 0.2807, 0.5447], ["Si", 0.4405, 0.3813, 0.4931], ["O", 0.374, 0.2523, 0.6681], ["O", 0.3971, 0.3334, 0.5338], ["O", 0.0146, 0.5205, 0.6228], ["Si", 0.2878, 0.9945, 0.7199], ["O", 0.0712, 0.1514, 0.7722], ["O", 0.6884, 0.3852, 0.6728], ["O", 0.5363, 0.5715, 0.8375], ["Si", 0.9715, 0.7982, 0.5821], ["O", 0.6222, 0.1226, 0.4692], ["O", 0.6127, 0.2905, 0.9337], ["O", 0.7938, 0.7024, 0.5076], ["O", 0.4031, 0.7833, 0.9709], ["Si", 0.1682, 0.4969, 0.7915], ["O", 0.7284, 0.0855, 0.8458], ["O", 0.4217, 0.2932, 0.9094], ["Si", 0.7476, 0.5808, 0.5053], ["O", 0.0128, 0.4353, 0.6928], ["O", 0.8495, 0.5085, 0.4995], ["Si", 0.2748, 0.5618, 0.6734], ["Si", 0.3604, 0.9588, 0.6361], ["Si", 0.3045, 0.8257, 0.7783], ["Si", 0.3176, 0.1644, 0.8145], ["Si", 0.8418, 0.5669, 0.877], ["O", 0.3634, 0.7155, 0.7709], ["O", 0.2371, 0.0699, 0.8267], ["O", 0.5434, 0.9988, 0.7018], ["O", 0.8518, 0.4568, 0.9], ["O", 0.9681, 0.6739, 0.5726], ["Si", 0.9934, 0.0193, 0.9561], ["Si", 0.4884, 0.2862, 0.5603], ["O", 0.3109, 0.5897, 0.6314], ["O", 0.5748, 0.6462, 0.0037], ["O", 0.1962, 0.1511, 0.496], ["O", 0.5391, 0.1795, 0.5412], ["O", 0.3514, 0.3618, 0.4626], ["Si", 0.1311, 0.0281, 0.8442], ["O", 0.8692, 0.6363, 0.7803], ["Si", 0.1337, 0.8628, 0.9093], ["Si", 0.4902, 0.4532, 0.8423], ["O", 0.7539, 0.2476, 0.7991], ["O", 0.7775, 0.2749, 0.7249], ["O", 0.482, 0.7769, 0.5435], ["Si", 0.6073, 0.2073, 0.5037], ["O", 0.0621, 0.1226, 0.8604], ["O", 0.9097, 0.321, 0.5175], ["O", 0.9045, 0.8337, 0.6969], ["O", 0.0562, 0.988, 0.4932], ["Si", 0.9521, 0.4398, 0.5115], ["O", 0.9989, 0.4835, 0.5508], ["Si", 0.5678, 0.8432, 0.8991], ["Si", 0.079, 0.3245, 0.6892], ["Si", 0.4458, 0.0047, 0.7829], ["O", 0.6508, 0.5013, 0.6136], ["O", 0.3337, 0.6346, 0.7048], ["O", 0.0406, 0.783, 0.8991], ["Si", 0.71, 0.217, 0.947], ["O", 0.8534, 0.2696, 0.6532], ["O", 0.7743, 0.3762, 0.571], ["Si", 0.7701, 0.7139, 0.7707], ["Si", 0.8026, 0.828, 0.5191], ["Si", 0.9684, 0.63, 0.8085], ["O", 0.4573, 0.26, 0.6027], ["O", 0.7232, 0.1146, 0.92], ["O", 0.7715, 0.7142, 0.6599], ["O", 0.3068, 0.9598, 0.6776], ["O", 0.6171, 0.8134, 0.9396], ["Si", 0.3614, 0.6057, 0.7478], ["O", 0.6802, 0.8606, 0.5285], ["O", 0.4749, 0.9009, 0.6404], ["Si", 0.692, 0.2678, 0.7589], ["O", 0.037, 0.5935, 0.9251], ["O", 0.733, 0.0223, 0.7219], ["Si", 0.2102, 0.8832, 0.5687], ["O", 0.39, 0.8995, 0.7996], ["O", 0.6722, 0.5788, 0.4685], ["Si", 0.8292, 0.4225, 0.9432], ["Si", 0.9894, 0.0584, 0.7788], ["O", 0.5965, 0.7523, 0.8684], ["O", 0.5691, 0.3746, 0.866], ["O", 0.1499, 0.5804, 0.6776], ["O", 0.6113, 0.1705, 0.7496], ["O", 0.064, 0.0697, 0.9917], ["O", 0.849, 0.8815, 0.4807], ["O", 0.0111, 0.2155, 0.6907], ["O", 0.0565, 0.1109, 0.5504], ["Si", 0.035, 0.5691, 0.5807], ["O", 0.3568, 0.6045, 0.5613], ["O", 0.4642, 0.3988, 0.8022], ["O", 0.7253, 0.5819, 0.8606], ["Si", 0.8943, 0.7458, 0.6636], ["O", 0.3283, 0.2503, 0.8465], ["O", 0.1536, 0.3015, 0.7261], ["O", 0.8941, 0.0944, 0.8042], ["O", 0.6871, 0.1672, 0.671], ["Si", 0.005, 0.189, 0.5794], ["Si", 0.5599, 0.8342, 0.5121], ["O", 0.0066, 0.7486, 0.8222], ["O", 0.0863, 0.5893, 0.9972], ["Si", 0.9226, 0.8666, 0.7393], ["O", 0.0592, 0.9653, 0.8083], ["O", 0.8136, 0.293, 0.9488], ["Si", 0.1341, 0.3211, 0.931], ["O", 0.0879, 0.8502, 0.5784], ["O", 0.826, 0.8306, 0.7668], ["O", 0.2699, 0.7873, 0.5479], ["O", 0.965, 0.1051, 0.9235], ["Si", 0.6742, 0.6948, 0.6885], ["Si", 0.1326, 0.0619, 0.5178], ["O", 0.6733, 0.1667, 0.9882], ["O", 0.4792, 0.5004, 0.4978], ["O", 0.727, 0.2303, 0.5182], ["O", 0.1653, 0.4025, 0.8177], ["O", 0.0078, 0.1418, 0.6221], ["O", 0.0368, 0.4332, 0.4794], ["Si", 0.2699, 0.5544, 0.5896], ["O", 0.6166, 0.5846, 0.6791], ["O", 0.9334, 0.4553, 0.969], ["O", 0.4398, 0.8565, 0.9024], ["Si", 0.6718, 0.4524, 0.5723], ["O", 0.2784, 0.9054, 0.6073], ["O", 0.3878, 0.0786, 0.6258], ["O", 0.55, 0.3096, 0.4857], ["Si", 0.1774, 0.3254, 0.6064], ["O", 0.1424, 0.3382, 0.6504], ["O", 0.5748, 0.3782, 0.5627], ["O", 0.5961, 0.7959, 0.6863], ["O", 0.3858, 0.0383, 0.7444], ["O", 0.0295, 0.2927, 0.9063], ["O", 0.3268, 0.9726, 0.9522], ["Si", 0.6138, 0.0464, 0.7367], ["O", 0.2705, 0.2131, 0.7763], ["O", 0.5616, 0.1633, 0.8791], ["O", 0.8689, 0.0663, 0.6688], ["Si", 0.1747, 0.1903, 0.7475], ["Si", 0.369, 0.7142, 0.5366], ["O", 0.95, 0.7454, 0.9653], ["O", 0.8874, 0.9668, 0.9704], ["O", 0.4947, 0.4276, 0.66], ["Si", 0.0317, 0.5426, 0.6673], ["Si", 0.4063, 0.3664, 0.6845], ["O", 0.8611, 0.6715, 0.9028], ["O", 0.5696, 0.9856, 0.7741], ["O", 0.9378, 0.8032, 0.6265], ["Si", 0.334, 0.3361, 0.8794], ["O", 0.5759, 0.7469, 0.4787], ["O", 0.3669, 0.6884, 0.4918], ["Si", 0.812, 0.166, 0.8275], ["O", 0.8786, 0.2157, 0.8631], ["O", 0.0711, 0.5783, 0.7877], ["O", 0.9328, 0.5637, 0.8448], ["Si", 0.9354, 0.1709, 0.6574], ["Si", 0.9696, 0.7028, 0.9235], ["O", 0.1275, 0.6289, 0.4635], ["Si", 0.3664, 0.202, 0.6258], ["O", 0.2543, 0.8871, 0.7425]]}, "structure_after_r2scan": {"lattice_angstrom": [[12.697, 0.0, 0.0], [0.0, 12.697, 0.0], [0.0, 0.0, 35.515]], "sites_fractional": [["Ga", 0.9607, 0.9493, 0.4551], ["In", 0.2425, 0.2447, 0.4491], ["Ga", 0.0505, 0.5291, 0.4358], ["In", 0.2457, 0.723, 0.4427], ["Ga", 0.5221, 0.0164, 0.4481], ["In", 0.7244, 0.2268, 0.427], ["Ga", 0.4967, 0.6228, 0.468], ["In", 0.7272, 0.7329, 0.4385], ["Sb", 0.1267, 0.3671, 0.3977], ["Sb", 0.3848, 0.1237, 0.4052], ["Sb", 0.1066, 0.8673, 0.4061], ["Sb", 0.4035, 0.6312, 0.4], ["Sb", 0.5975, 0.387, 0.4028], ["Sb", 0.9004, 0.1161, 0.407], ["Sb", 0.6202, 0.8864, 0.3988], ["Sb", 0.8871, 0.6222, 0.4002], ["Ga", 0.0018, 0.2509, 0.3563], ["In", 0.2459, 0.9974, 0.3613], ["Ga", 0.9988, 0.7491, 0.3572], ["In", 0.2596, 0.5021, 0.358], ["Ga", 0.5015, 0.2497, 0.3581], ["In", 0.761, 0.0088, 0.3569], ["Ga", 0.505, 0.758, 0.3553], ["In", 0.7467, 0.4929, 0.3585], ["Sb", 0.1164, 0.125, 0.3128], ["Sb", 0.3836, 0.375, 0.3128], ["Sb", 0.1164, 0.625, 0.3128], ["Sb", 0.3836, 0.875, 0.3128], ["Sb", 0.6164, 0.125, 0.3128], ["Sb", 0.8836, 0.375, 0.3128], ["Sb", 0.6164, 0.625, 0.3128], ["Sb", 0.8836, 0.875, 0.3128], ["Ga", 0.0, 0.0, 0.2681], ["In", 0.25, 0.25, 0.2681], ["Ga", 0.0, 0.5, 0.2681], ["In", 0.25, 0.75, 0.2681], ["Ga", 0.5, 0.0, 0.2681], ["In", 0.75, 0.25, 0.2681], ["Ga", 0.5, 0.5, 0.2681], ["In", 0.75, 0.75, 0.2681], ["Sb", 0.1164, 0.375, 0.2234], ["Sb", 0.3836, 0.125, 0.2234], ["Sb", 0.1164, 0.875, 0.2234], ["Sb", 0.3836, 0.625, 0.2234], ["Sb", 0.6164, 0.375, 0.2234], ["Sb", 0.8836, 0.125, 0.2234], ["Sb", 0.6164, 0.875, 0.2234], ["Sb", 0.8836, 0.625, 0.2234], ["Ga", 0.0, 0.25, 0.1788], ["In", 0.25, 0.0, 0.1788], ["Ga", 0.0, 0.75, 0.1788], ["In", 0.25, 0.5, 0.1788], ["Ga", 0.5, 0.25, 0.1788], ["In", 0.75, 0.0, 0.1788], ["Ga", 0.5, 0.75, 0.1788], ["In", 0.75, 0.5, 0.1788], ["Sb", 0.1164, 0.125, 0.1341], ["Sb", 0.3836, 0.375, 0.1341], ["Sb", 0.1164, 0.625, 0.1341], ["Sb", 0.3836, 0.875, 0.1341], ["Sb", 0.6164, 0.125, 0.1341], ["Sb", 0.8836, 0.375, 0.1341], ["Sb", 0.6164, 0.625, 0.1341], ["Sb", 0.8836, 0.875, 0.1341], ["Ga", 0.9966, 0.0033, 0.0892], ["In", 0.2599, 0.2432, 0.0898], ["Ga", 0.9935, 0.4992, 0.0913], ["In", 0.2518, 0.7469, 0.089], ["Ga", 0.4996, 0.9994, 0.0874], ["In", 0.7443, 0.259, 0.091], ["Ga", 0.4822, 0.5102, 0.0903], ["In", 0.7369, 0.7651, 0.0896], ["Sb", 0.116, 0.3695, 0.049], ["Sb", 0.3797, 0.1166, 0.0384], ["Sb", 0.1118, 0.8708, 0.0445], ["Sb", 0.3992, 0.6482, 0.041], ["Sb", 0.613, 0.3938, 0.0483], ["Sb", 0.8908, 0.1473, 0.0479], ["Sb", 0.6103, 0.8835, 0.0374], ["Sb", 0.8632, 0.6213, 0.0505], ["Ga", 0.0458, 0.226, 0.0009], ["In", 0.2187, 0.0031, 0.9933], ["Ga", 0.9968, 0.724, 0.0092], ["In", 0.2258, 0.5355, 0.0187], ["Ga", 0.5478, 0.2272, 0.0128], ["In", 0.7625, 0.0179, 0.0054], ["Ga", 0.53, 0.7764, 0.9746], ["In", 0.6939, 0.562, 0.0041], ["Si", 0.5298, 0.2929, 0.8919], ["Si", 0.0322, 0.5276, 0.9576], ["O", 0.131, 0.9422, 0.8676], ["Si", 0.7309, 0.0618, 0.6722], ["Si", 0.7363, 0.2868, 0.6748], ["Si", 0.3381, 0.8677, 0.9319], ["Si", 0.5975, 0.4851, 0.6515], ["O", 0.6116, 0.3901, 0.7545], ["O", 0.0182, 0.8268, 0.7524], ["O", 0.2892, 0.4533, 0.6809], ["O", 0.6652, 0.7153, 0.7998], ["O", 0.6726, 0.5596, 0.5396], ["O", 0.2114, 0.3416, 0.8959], ["O", 0.4953, 0.9462, 0.4916], ["O", 0.7035, 0.6916, 0.7278], ["O", 0.8685, 0.8582, 0.5515], ["O", 0.2464, 0.5485, 0.7631], ["O", 0.3612, 0.4594, 0.8603], ["O", 0.0735, 0.9512, 0.938], ["Si", 0.0605, 0.8404, 0.7947], ["O", 0.199, 0.9987, 0.5425], ["O", 0.1901, 0.0965, 0.7151], ["O", 0.1828, 0.8163, 0.8021], ["O", 0.062, 0.3068, 0.5763], ["Si", 0.9662, 0.1988, 0.8843], ["O", 0.7191, 0.4852, 0.9557], ["O", 0.1278, 0.2487, 0.9586], ["O", 0.2439, 0.2368, 0.6005], ["Si", 0.6394, 0.0889, 0.8769], ["O", 0.5931, 0.9721, 0.8781], ["O", 0.9327, 0.0008, 0.7395], ["Si", 0.4883, 0.428, 0.7557], ["Si", 0.6173, 0.668, 0.8392], ["O", 0.6719, 0.9699, 0.6481], ["O", 0.1439, 0.6184, 0.5753], ["O", 0.4543, 0.5513, 0.7473], ["Si", 0.561, 0.9217, 0.665], ["O", 0.1245, 0.4473, 0.9467], ["O", 0.2305, 0.44, 0.5879], ["O", 0.864, 0.2105, 0.5675], ["O", 0.2241, 0.8167, 0.9171], ["O", 0.4288, 0.3586, 0.7239], ["O", 0.9391, 0.6473, 0.6739], ["O", 0.415, 0.1134, 0.806], ["Si", 0.8056, 0.2935, 0.5402], ["Si", 0.4281, 0.3873, 0.4902], ["O", 0.3585, 0.2641, 0.6636], ["O", 0.3869, 0.3365, 0.5309], ["O", 0.0036, 0.5295, 0.6188], ["Si", 0.2739, 0.9999, 0.7163], ["O", 0.0582, 0.1589, 0.7654], ["O", 0.6747, 0.3939, 0.6671], ["O", 0.5204, 0.5837, 0.8332], ["Si", 0.9578, 0.8067, 0.5788], ["O", 0.6166, 0.1263, 0.4662], ["O", 0.5999, 0.2977, 0.9298], ["O", 0.7816, 0.7123, 0.5035], ["O", 0.3883, 0.7963, 0.9651], ["Si", 0.1485, 0.5071, 0.7872], ["O", 0.7142, 0.0961, 0.8401], ["O", 0.4083, 0.3022, 0.9045], ["Si", 0.7363, 0.59, 0.5017], ["O", 0.0001, 0.4426, 0.688], ["O", 0.8392, 0.5191, 0.4963], ["Si", 0.2596, 0.5735, 0.6701], ["Si", 0.3461, 0.9634, 0.6334], ["Si", 0.2875, 0.8359, 0.7761], ["Si", 0.3027, 0.1728, 0.8103], ["Si", 0.8237, 0.58, 0.8758], ["O", 0.3461, 0.7262, 0.7675], ["O", 0.2214, 0.0795, 0.8232], ["O", 0.5312, 0.0095, 0.6972], ["O", 0.8354, 0.4673, 0.8966], ["O", 0.9536, 0.6828, 0.5688], ["Si", 0.9832, 0.0336, 0.9527], ["Si", 0.4792, 0.2895, 0.557], ["O", 0.2953, 0.602, 0.628], ["O", 0.5692, 0.6472, 0.9881], ["O", 0.1844, 0.1496, 0.4902], ["O", 0.5328, 0.1847, 0.5377], ["O", 0.3366, 0.3729, 0.4601], ["Si", 0.1143, 0.0397, 0.8408], ["O", 0.8549, 0.6485, 0.7773], ["Si", 0.1152, 0.8727, 0.9056], ["Si", 0.4756, 0.4652, 0.839], ["O", 0.7388, 0.2605, 0.7944], ["O", 0.7626, 0.2851, 0.7201], ["O", 0.469, 0.7873, 0.5406], ["Si", 0.5967, 0.2131, 0.4995], ["O", 0.0456, 0.1357, 0.8553], ["O", 0.8991, 0.3318, 0.5133], ["O", 0.8912, 0.8412, 0.6935], ["O", 0.0517, 0.9812, 0.4916], ["Si", 0.9424, 0.4504, 0.5076], ["O", 0.9898, 0.4936, 0.5468], ["Si", 0.5479, 0.8598, 0.8939], ["Si", 0.0668, 0.3322, 0.684], ["Si", 0.4322, 0.0128, 0.7791], ["O", 0.6346, 0.5121, 0.6093], ["O", 0.3182, 0.6457, 0.7014], ["O", 0.0206, 0.793, 0.8965], ["Si", 0.6974, 0.2235, 0.943], ["O", 0.8396, 0.2785, 0.6482], ["O", 0.7626, 0.389, 0.5665], ["Si", 0.7545, 0.7239, 0.7675], ["Si", 0.7908, 0.8382, 0.5155], ["Si", 0.9511, 0.6447, 0.8071], ["O", 0.4489, 0.2585, 0.5991], ["O", 0.7067, 0.1235, 0.9144], ["O", 0.7564, 0.7241, 0.6562], ["O", 0.2957, 0.9561, 0.6751], ["O", 0.5973, 0.8368, 0.9345], ["Si", 0.3438, 0.6163, 0.7447], ["O", 0.6686, 0.8703, 0.5247], ["O", 0.4641, 0.9122, 0.6356], ["Si", 0.6773, 0.279, 0.7543], ["O", 0.0181, 0.605, 0.9225], ["O", 0.7194, 0.0331, 0.7175], ["Si", 0.1973, 0.8908, 0.566], ["O", 0.3757, 0.9086, 0.7961], ["O", 0.6643, 0.586, 0.464], ["Si", 0.819, 0.4271, 0.9399], ["Si", 0.9745, 0.0692, 0.7739], ["O", 0.5779, 0.7665, 0.8638], ["O", 0.5553, 0.3897, 0.8631], ["O", 0.1347, 0.5913, 0.6741], ["O", 0.5971, 0.1812, 0.7447], ["O", 0.0569, 0.0817, 0.9876], ["O", 0.8386, 0.8904, 0.4771], ["O", 0.9983, 0.2237, 0.6849], ["O", 0.0381, 0.1236, 0.5431], ["Si", 0.0228, 0.5795, 0.577], ["O", 0.3437, 0.6164, 0.5582], ["O", 0.4533, 0.4092, 0.7986], ["O", 0.7087, 0.5966, 0.8579], ["Si", 0.8795, 0.7542, 0.6603], ["O", 0.316, 0.2627, 0.8405], ["O", 0.1436, 0.3073, 0.7198], ["O", 0.8794, 0.1102, 0.7982], ["O", 0.6736, 0.1765, 0.6658], ["Si", 0.9911, 0.199, 0.574], ["Si", 0.5482, 0.8414, 0.509], ["O", 0.987, 0.7649, 0.8196], ["O", 0.0768, 0.5968, 0.9934], ["Si", 0.9075, 0.8756, 0.736], ["O", 0.0433, 0.978, 0.8037], ["O", 0.8027, 0.2972, 0.9427], ["Si", 0.1184, 0.3335, 0.9258], ["O", 0.0749, 0.8569, 0.5752], ["O", 0.8085, 0.8412, 0.7625], ["O", 0.2564, 0.7994, 0.5424], ["O", 0.9545, 0.1189, 0.9195], ["Si", 0.66, 0.7039, 0.6851], ["Si", 0.1208, 0.0661, 0.5146], ["O", 0.6641, 0.1737, 0.9842], ["O", 0.4716, 0.5048, 0.4946], ["O", 0.716, 0.2469, 0.5121], ["O", 0.1427, 0.4025, 0.8075], ["O", 0.9937, 0.1504, 0.6165], ["O", 0.0254, 0.4426, 0.4751], ["Si", 0.2561, 0.5669, 0.586], ["O", 0.6028, 0.5938, 0.6751], ["O", 0.9262, 0.4571, 0.9643], ["O", 0.4197, 0.8701, 0.8962], ["Si", 0.6579, 0.4621, 0.5684], ["O", 0.2667, 0.9064, 0.6046], ["O", 0.3627, 0.0856, 0.6241], ["O", 0.532, 0.3099, 0.4809], ["Si", 0.1647, 0.3361, 0.6012], ["O", 0.1287, 0.3471, 0.6449], ["O", 0.5636, 0.3838, 0.5592], ["O", 0.5819, 0.8051, 0.6825], ["O", 0.3735, 0.0429, 0.74], ["O", 0.0144, 0.308, 0.9], ["O", 0.3074, 0.9847, 0.9462], ["Si", 0.6003, 0.0568, 0.7326], ["O", 0.258, 0.2175, 0.7711], ["O", 0.55, 0.1796, 0.8723], ["O", 0.8547, 0.0751, 0.6633], ["Si", 0.1631, 0.1973, 0.742], ["Si", 0.3568, 0.725, 0.5329], ["O", 0.9359, 0.7569, 0.9644], ["O", 0.8753, 0.9831, 0.9659], ["O", 0.48, 0.4372, 0.6558], ["Si", 0.0176, 0.5512, 0.6634], ["Si", 0.391, 0.3773, 0.6808], ["O", 0.8419, 0.6833, 0.9022], ["O", 0.556, 0.995, 0.7696], ["O", 0.9233, 0.8113, 0.6231], ["Si", 0.3201, 0.3442, 0.8749], ["O", 0.5659, 0.7522, 0.4766], ["O", 0.3569, 0.6959, 0.4885], ["Si", 0.7974, 0.1785, 0.823], ["O", 0.8635, 0.227, 0.8584], ["O", 0.0556, 0.5935, 0.7872], ["O", 0.9145, 0.5801, 0.8433], ["Si", 0.9217, 0.1795, 0.652], ["Si", 0.9516, 0.7146, 0.9226], ["O", 0.1242, 0.6324, 0.4564], ["Si", 0.3519, 0.2101, 0.6221], ["O", 0.2359, 0.8971, 0.7404]]}, "definitions": "The barrier for holes is the channel's valence edge less the insulator's, and that for electrons is the insulator's conduction edge less the channel's. By our own rule, the glass's valence edge passes over one filled level for every 20 anions, which in oxides usually puts it 0.2 to 0.7 eV under the highest, and with nitrogen can put it further. Its conduction edge passes over up to as many empty levels that are spread over fewer than ten atoms.", "notes_on_the_results": {"caveats": ["The channel has next to no gap in this calculation, and any that the real one has would lower the barrier for electrons."]}, "run_times": ["r²SCAN and HSE06 on the channel's crystal in our DFT code (8 atoms): 296 s on 16 vCPUs (Intel Xeon).", "melt, quench and vibrations of the glass with PET-MAD, 6 runs (117 atoms): 2,438 to 2,602 s each on 4 vCPUs (AMD EPYC).", "r²SCAN relaxation of the glass in our DFT code, 6 runs (117 atoms): 114 to 294 s each on 16 vCPUs (AMD EPYC, Intel Xeon).", "levels of the glass in our DFT code, once with HSE06 and twice with dielectric-dependent PBE0, 6 runs (117 atoms): 205 to 374 s each on 16 vCPUs (AMD EPYC, Intel Xeon).", "melt and quench of the insulator on the channel with PET-MAD, 10 runs (289 atoms): 1,551 to 2,124 s each on 16 vCPUs (AMD EPYC).", "r²SCAN relaxation of the stack in our DFT code, 10 runs (289 atoms): 316 to 804 s each on 16 vCPUs (AMD EPYC, Intel Xeon)."]}